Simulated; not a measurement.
{"property": "capture of carriers at a defect's level", "host": "monoclinic HfO₂", "formula": "HfO2", "space_group": "P2_1/c", "defect": "Nb on a site of Hf next to Y on a site of Hf", "symbol": "Nb_Hf–Y_Hf", "level": "(0/-1)", "series": ["Capture at the levels of Nb_Hf–Y_Hf in monoclinic HfO₂", "Capture at the (0/-1) level of Nb_Hf in monoclinic HfO₂, alone and with a neighbouring defect", "Capture at the (0/-1) level of Y_Hf in monoclinic HfO₂, alone and with a neighbouring defect"], "method": "Every value is calculated by DFT, and not measured, in our plane-wave PAW DFT code. Each is under its method's name: the screened hybrid HSE06; DD-r²SCAN, which is r²SCAN with a share of 1/ε∞ = 0.22 of unscreened exact exchange; the middle-range hybrid HISS; or plain r²SCAN, whose gap is too narrow. The cell has 144 sites, on r²SCAN's lattice, with one mean-value k-point and smooth cutoffs centred on 510 eV (HSE06 and HISS) and 540 eV (DD-r²SCAN and r²SCAN). Each charge's start came from a search of many sites, shapes and spins in r²SCAN and HSE06, on an earlier build. HSE06 relaxed those starts. To find two states that a downhill path joins, one charge's structure is then given the other charge and relaxed. Each method relaxed both states at those spins, and followed each along the line through the minima, with closed shells kept unpolarised. Lower electronic states were searched for at both minima's structures, and not at the other points. The points take a looser SCF tolerance than the default, which moved a test's energy by under 0.2 meV. Where the carrier leaves its orbital on the defect, the difference of the two curves is extended as a straight line. Levels have Kumagai and Oba's correction (Phys. Rev. B 89, 195205), and count from that method's own band edges. The ions beyond the cell are added, as a second vibration that a point charge displaces, to the relaxation energies, Huang–Rhys factors, light, barriers and cross-sections. Cross-sections follow Alkauskas, Yan and Van de Walle (Phys. Rev. B 90, 075202), on each method's anharmonic curves. All take HSE06's electron–phonon coupling with the bands within 26 meV of the edge, uncorrected for the cell's charge, and a point charge's Sommerfeld factor at HSE06's harmonic mean mass. That analysis is by our own code. There is no spin–orbit coupling, dispersion term, vibrational entropy or narrowing of the gap by vibrations.", "lab_check": {"result": "This kind missed most of the marks that were set before it was compared with measurements. Only its levels passed. The figures are HSE06's, mostly for Si, Ge and GaN, and no gate oxide or silicon nitride was checked.", "levels": "Passed in HSE06 and DD-r²SCAN, and missed in the other two. 55 of 57 were found, and missed by 0.13 eV on average (10% of the gap), and by up to 0.67. DD-r²SCAN's missed by 0.13, HISS's by 0.18 and r²SCAN's by 0.28. Differences within a host missed by 0.14 eV, which is 90% of their mean size, though those over 0.2 eV had the right sign in 93% of pairs. The only three in oxides (Ga₂O₃ and ZnO) were all about 0.4 eV too shallow (34 to 71% of their depth). HSE06's gaps of GaN and AlN are 8% too narrow, and the other hybrids' 5 to 16% too wide. Oxides' gaps may be further off.", "relaxation_energies": "Missed. 20 were too large by 0.17 eV on average (53% of the measured mean), as an offset and not a factor, and the other hybrids' were larger still. In GaN about 0.07 eV of that comes from how the measured ones are defined. Changes within a host were good to 28%, and those over 0.1 eV had the right sign in 96% of pairs. Ten phonon energies were 37% too low, largely as they leave out the ions beyond the cell.", "light": "Missed. All 16 energies were too low, by 0.45 eV on average (17%; DD-r²SCAN's missed by 12% and HISS's by 11%) and by up to 1.3 in ZnO, though changes over 0.2 eV within a host all had the right sign. Ten widths in GaN were within 11% on average, but their order was unreliable.", "cross_sections": "Missed badly. 30 of 44 got a value. The 16 that release under three times their relaxation energy were off by a median factor of 10, and by up to 10⁵. The other 14 were off by a median factor of about 6,000, and by up to 10¹⁰ or more, nearly all too low, as were all 7 at attractive centres.", "barriers": "Missed. The cross-sections' own had a value for only 11, which missed by 0.02 eV on average, or as much as their size. Of the 16 classical barriers on the curves, 8 were under 0.1 eV, and the rest were 0.12 to 2.3 eV. So a high barrier or a small cross-section here doesn't show that the real capture is slow."}, "known_error": "A random sample, of 69 levels of 25 defects, was repeated in HSE06 in a cell about twice as large, at one k-point. In gaps over 2 eV the levels moved by 0.3% of the gap on average, the relaxation energies by 1.5% of their mean and the barriers by 5% of theirs. In narrower gaps those were 1.3%, 7% and 27%, the last mostly in a few cases. Cross-sections typically moved under twofold, but at worst by over 10⁵ (in Ge). By the later, fuller set of those repeats, about one in nine distances between the minima, and one in seven Huang–Rhys factors, moved by 10% or more. Searching 26 crossings in all coordinates changed their barriers by about 20% of their mean, and lowered 5 by over 0.1 eV. In a small cell, VASP's HSE06 repeated 172 sums of the two relaxation energies to 0.3% of their mean in the wider gaps, and to 0.5% in the narrower. In one more it ended in another electronic state, and was 55% higher. A barrier that rests on an extended curve is rough. Searching 61 defects again, with three times the random moves, found a lower state at 7 of their 183 stable charges (4%).", "definitions": "Q is the mass-weighted distance along the straight line from the higher charge's minimum (x = 0) to the lower's (x = 1). A charge's relaxation energy is its energy at the other's structure above its own minimum. Its phonon energy is from the cell's curvature along Q about that minimum, and its Huang–Rhys factor counts the phonons in its relaxation. A barrier on the curves is the least classical energy at which the two states meet, with the carrier at its band's edge. Tunnelling or a crossing off the line can make a real activation energy far lower, and a repulsive centre's field adds to it. Marcus's is (released − λ)²/4λ, for the mean relaxation energy λ, where the two are within twofold. A capture is inverted if it releases more than the final charge's relaxation energy. Light's energies are vertical ones, between the level and that band's edge. They're given where they lie in the gap and both charges keep the carrier on the defect, and don't show that it glows. A width is at half height, for a Gaussian. It takes one vibration along the line for all those in the cell, and so is narrower than they would give wherever soft and stiff ones both take part. A cross-section is for direct capture by many phonons alone, into one final structure, and is the coefficient over √(3kT/m), with the density-of-states mass. It leaves out capture through excited or hydrogen-like states, other vibrations, Auger capture and light, so a real one can be far larger. The carrier is taken to be in its band, though many oxides trap holes by themselves. A host's atom between the sites, with an empty site beside it, has sometimes just swung aside by about 1 Å, with its bonds whole. A small v is a vacancy.", "notes_with_values_in_HSE06_unless_they_name_another_method": ["In this host HSE06 traps a hole with no defect, about 0.11 eV from its band's edge. So a defect binds one only by as much as its level is deeper than that.", "Some of these results are doubtful; see the notes after them."], "band_gap_eV": {"HSE06": 5.72, "DD-r²SCAN": 6.58, "HISS": 6.58, "r²SCAN": 4.59}, "level_above_valence_band_eV": {"HSE06": 4.01, "DD-r²SCAN": 4.37, "HISS": 4.4, "r²SCAN": 3.37}, "distance_between_the_minima_u½Å": {"HSE06": 1.42, "DD-r²SCAN": 1.43, "HISS": 1.39, "r²SCAN": 1.4}, "longest_move_of_an_atom_Å": {"HSE06": 0.11, "DD-r²SCAN": 0.11, "HISS": 0.1, "r²SCAN": 0.11}, "part_of_each_relaxation_energy_from_ions_beyond_the_cell_eV": 0.28, "states": [{"charge": 0, "net_spin_μB": 0, "structure_in_HSE06": "One Nb lies on a 7-fold site of Hf, with 7 O at 1.90 to 2.27 Å. One Y lies on a 7-fold site of Hf, with 7 O at 2.15 to 2.34 Å. Those two atoms are 3.31 Å apart.", "relaxation_energy_eV": {"HSE06": 0.93, "DD-r²SCAN": 0.97, "HISS": 1.01, "r²SCAN": 0.85}, "phonon_energy_meV": {"HSE06": 53, "DD-r²SCAN": 54, "HISS": 58, "r²SCAN": 50}, "Huang_Rhys_factor": {"HSE06": 16.0, "DD-r²SCAN": 16.0, "HISS": 16.0, "r²SCAN": 15.0}}, {"charge": -1, "net_spin_μB": 1, "structure_in_HSE06": "One Nb lies on a 7-fold site of Hf, with 7 O at 2.00 to 2.26 Å. One Y lies on a 7-fold site of Hf, with 7 O at 2.16 to 2.35 Å. Those two atoms are 3.30 Å apart.", "relaxation_energy_eV": {"HSE06": 0.93, "DD-r²SCAN": 0.98, "HISS": 1.02, "r²SCAN": 0.84}, "phonon_energy_meV": {"HSE06": 52, "DD-r²SCAN": 53, "HISS": 56, "r²SCAN": 49}, "Huang_Rhys_factor": {"HSE06": 16.0, "DD-r²SCAN": 17.0, "HISS": 17.0, "r²SCAN": 15.0}}], "electron_capture": {"reaction": "Nb_Hf–Y_Hf(0) + e⁻ → Nb_Hf–Y_Hf(-1)", "centre": "neutral", "energy_released_eV": {"HSE06": 1.71, "DD-r²SCAN": 2.21, "HISS": 2.18, "r²SCAN": 1.22}, "barrier_rests_on_an_extended_curve_in": "r²SCAN", "barrier_on_the_curves_eV": {"r²SCAN": 0.04}, "Marcus's_barrier_eV": {"HSE06": 0.16, "DD-r²SCAN": 0.4, "HISS": 0.33, "r²SCAN": 0.04}, "emitted_light_eV": {"HSE06": 0.77, "DD-r²SCAN": 1.24, "HISS": 1.16, "r²SCAN": 0.38}, "its_width_at_0_K_eV": {"HSE06": 0.56, "DD-r²SCAN": 0.58, "HISS": 0.6}, "absorbed_light_that_frees_the_carrier_eV": {"HSE06": 2.64, "DD-r²SCAN": 3.18, "HISS": 3.2, "r²SCAN": 2.07}, "direct_multiphonon_cross_section_at_300_K_cm²": {"HSE06": 7.4e-16, "DD-r²SCAN": 8.3e-18, "HISS": 3.1e-17, "r²SCAN": 9.1e-15}, "its_range_among_the_hybrids_in_decades": 2.0, "in_HSE06": {"coupling_eV_per_u½Å": 0.063, "coupling_taken_at": "Nb_Hf–Y_Hf(-1)", "Sommerfeld_factor_at_300_K": 1.0, "coefficient_at_300_K_cm³_per_s": 6.9e-09, "cross_section_cm²": {"150 K": 6.7e-16, "450 K": 1e-15}, "its_activation_energy_near_300_K_eV": 0.02}}, "hole_capture": {"reaction": "Nb_Hf–Y_Hf(-1) + h⁺ → Nb_Hf–Y_Hf(0)", "centre": "attractive", "energy_released_eV": {"HSE06": 4.01, "DD-r²SCAN": 4.37, "HISS": 4.4, "r²SCAN": 3.37}, "barrier_on_the_curves_eV": {"HSE06": "over 2.5", "DD-r²SCAN": "over 2.5", "HISS": "over 2.5"}, "Marcus's_barrier_eV": {"HSE06": "over 2.5", "DD-r²SCAN": "over 2.5", "HISS": "over 2.5", "r²SCAN": 1.88}, "emitted_light_eV": {"HSE06": 3.08, "DD-r²SCAN": 3.4, "HISS": 3.38, "r²SCAN": 2.52}, "its_width_at_0_K_eV": {"HSE06": 0.56, "DD-r²SCAN": 0.57, "HISS": 0.59, "r²SCAN": 0.53}, "absorbed_light_that_frees_the_carrier_eV": {"HSE06": 4.95, "DD-r²SCAN": 5.34, "HISS": 5.42, "r²SCAN": 4.21}, "doubts_on_the_cross_section": "In HSE06 the capture releases over three times its relaxation energy, where one vibration gives far too little, and other routes usually take over. An attractive centre often captures much faster through its hydrogen-like states.", "direct_multiphonon_cross_section_at_300_K_cm²": {"HSE06": "under 1e-24", "DD-r²SCAN": "under 1e-24", "HISS": "under 1e-24", "r²SCAN": "under 1e-24"}, "in_HSE06": {"coupling_eV_per_u½Å": 0.013, "coupling_taken_at": "Nb_Hf–Y_Hf(0)", "Sommerfeld_factor_at_300_K": 15.0}}, "agreement_between_methods": {"the_level_lies": {"in the gap's upper half": "HSE06, DD-r²SCAN, HISS and r²SCAN"}, "the_lower_barrier_on_the_curves_is": {"the electron's": "HSE06, DD-r²SCAN, HISS and r²SCAN"}, "the_electron's_capture_is": {"inverted": "HSE06, DD-r²SCAN, HISS and r²SCAN"}, "the_hole's_capture_is": {"inverted": "HSE06, DD-r²SCAN, HISS and r²SCAN"}, "range_of_λ_among_the_hybrids_as_percent_of_its_mean": 9}, "atoms_in_HSE06": {"orbital_that_takes_the_carrier": "By Löwdin's projections at x = 0.5 and one k-point, which can make like atoms differ, it has 74% on Nb1 (mostly d), and 1% on the half of the atoms that is furthest from the defect.", "bonds_and_near_distances_that_change_most_Å_from_0_to_-1": ["O1–Nb1 1.901 → 2.017", "Hf1–O1 2.121 → 2.008", "O2–Nb1 1.930 → 2.019", "Hf3–O4 2.308 → 2.228", "O4–Nb1 2.089 → 2.165", "Hf2–O2 2.136 → 2.071"], "columns": "atom | place at x = 0, in Å from the defect's middle | move to x = 1, in Å | moments at x = 0 and 1, in μB | Bader charges likewise", "nearest_atoms": ["Nb1 | -1.21 0.21 -1.11 | -0.04 -0.01 0.03 | 0.00 0.76 | 2.94 2.56", "Y1 | 1.21 -0.21 1.11 | 0.00 -0.01 -0.03 | 0.00 0.01 | 2.26 2.26", "O1 | 0.33 -0.88 -0.94 | 0.08 -0.05 0.02 | 0.00 0.03 | -1.26 -1.33", "O2 | -0.09 1.64 -1.78 | 0.02 0.04 -0.04 | 0.00 0.02 | -1.28 -1.33", "O3 | -0.65 0.83 0.69 | -0.02 -0.01 0.05 | 0.00 0.01 | -1.31 -1.33", "O4 | -1.89 -1.24 -2.45 | 0.01 -0.06 -0.06 | 0.00 0.02 | -1.37 -1.39", "O5 | -2.84 1.26 -0.18 | -0.06 0.04 0.07 | 0.00 0.02 | -1.37 -1.39", "O6 | 0.03 -1.86 1.83 | 0.00 0.00 0.01 | 0.00 0.00 | -1.37 -1.37", "O7 | -2.33 1.20 -2.70 | -0.03 0.01 -0.01 | 0.00 0.01 | -1.37 -1.39", "O8 | 1.94 1.29 2.57 | 0.00 0.00 0.00 | 0.00 0.00 | -1.41 -1.42", "O9 | -2.31 -1.35 0.10 | -0.02 -0.02 0.01 | 0.00 0.01 | -1.39 -1.40", "O10 | 2.80 -1.42 0.02 | 0.05 0.00 0.02 | 0.00 0.00 | -1.42 -1.42", "O11 | 2.36 1.36 -0.15 | 0.01 0.00 0.00 | 0.00 0.00 | -1.41 -1.41", "O12 | 2.40 -1.34 2.78 | 0.00 0.00 0.00 | 0.00 0.00 | -1.41 -1.42", "Hf1 | 1.66 -2.42 -1.55 | -0.02 0.03 0.01 | 0.00 0.01 | 2.77 2.75", "Hf2 | 1.69 2.79 -1.52 | -0.03 -0.01 -0.01 | 0.00 0.01 | 2.77 2.76", "Hf3 | -0.80 -2.85 -3.70 | -0.01 0.00 0.00 | 0.00 0.00 | 2.77 2.77"]}, "curves_in_HSE06": {"columns": "x | Q in u½Å | the cell's energy in eV above its own minimum, of Nb_Hf–Y_Hf(0) | of Nb_Hf–Y_Hf(-1). Brackets mark a point that the curve leaves out, as one charge's electrons are changing their state there or before it, and a dash one that wasn't obtained.", "points": ["-1.84 | -2.61 | 2.618 | –", "-1.38 | -1.96 | 1.415 | –", "-0.92 | -1.31 | 0.612 | (2.363)", "-0.46 | -0.65 | 0.147 | 1.386", "0.00 | 0.00 | 0.000 | 0.651", "0.25 | 0.36 | 0.042 | 0.365", "0.50 | 0.71 | 0.166 | 0.162", "0.75 | 1.07 | 0.369 | 0.040", "1.00 | 1.42 | 0.649 | 0.000", "1.46 | 2.08 | 1.369 | 0.139", "1.96 | 2.79 | 2.429 | 0.600", "2.47 | 3.51 | 3.806 | 1.403", "3.00 | 4.26 | 5.566 | 2.607"]}, "host_crystal": {"primitive_cell_Å": ["5.1136 0.0000 -0.0068", "0.0000 5.1816 0.0000", "-0.8647 0.0000 5.2237"], "supercell_matrix": [[-1, 2, -1], [1, 2, 1], [2, -1, -1]], "nearest_image_Å": 12.4, "means_over_directions_in_r²SCAN": {"optical_permittivity": 4.55, "static_permittivity": 17.6, "mean_longitudinal_optical_phonon_meV": 83}, "masses_of_one_band_and_valley_in_HSE06": {"electron": {"density_of_states": 1.6, "harmonic_mean": 1.3}, "hole": {"density_of_states": 3.1, "harmonic_mean": 2.7}}}, "notes_on_the_results": {"notes_with_values_in_HSE06_unless_they_name_another_method": ["This Nb_Hf–Y_Hf(0) lies 0.02 eV above the lowest that was found at that charge. The level between the two charges' lowest states is at 4.03 eV from the valence band's edge."]}, "run_times": ["HSE06 relaxation and search for lower electronic states in our DFT code, 3 runs (144 atoms): 32 to 48 s each on one H100.", "HSE06 in our DFT code: both charges' relaxations, the points of both curves, and the searches for lower electronic states (144 atoms): 281 s on one H100.", "HSE06 relaxation of the perfect supercell, and band edges in the primitive cell, in our DFT code (144 atoms): 19 s on one H200.", "HSE06 electron–phonon couplings with the band edges in our DFT code (144 atoms): 180 s on one H100.", "DD-r²SCAN in our DFT code: both charges' relaxations, the points of both curves, and the searches for lower electronic states (144 atoms): 362 s on one H100.", "DD-r²SCAN relaxation of the perfect supercell, and band edges in the primitive cell, in our DFT code (144 atoms): 17 s on one H200.", "HISS in our DFT code: both charges' relaxations, the points of both curves, and the searches for lower electronic states (144 atoms): 402 s on one H100.", "HISS relaxation of the perfect supercell, and band edges in the primitive cell, in our DFT code (144 atoms): 49 s on one H200.", "r²SCAN in our DFT code: both charges' relaxations, the points of both curves, and the searches for lower electronic states (144 atoms): 1,211 s on 32 vCPUs (AMD EPYC 9755).", "r²SCAN relaxation of the perfect supercell, and band edges in the primitive cell, in our DFT code (144 atoms): 20 s on 32 vCPUs (AMD EPYC)."]}